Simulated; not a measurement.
{"formula": "BiCrO3", "space_group": "R3c", "property": "effective masses", "method": {"name": "r²SCAN+U without spin–orbit coupling or phonons, as the bare bands' conductivity masses, averaged over each edge's carriers at 300 K", "program": "Our DFT code and BoltzTraP2 26.3.1", "known_error": "We have no test on magnets, whose masses depend strongly on the functional and the U."}, "notes": ["A carrier's mass is the harmonic mean over directions.", "The distance to the next band is the least at one k-point, among the states within 0.1 eV of the edge.", "Spin–orbit coupling on its heavy atoms can change the masses markedly.", "The moments are held in their order, which a real crystal may have lost at 300 K. Another order, even of nearly the same energy, can halve or double a heavy mass.", "These masses can depend strongly on the U, and with the same U two codes differed by a quarter in one of our tests. Real carriers in such a crystal may hop as small polarons, which are left out.", "Coordinates of k are in the reciprocal axes of the conventional cell.", "The remaining notes are on the crystal's structure and ground state.", "In our tests on oxides, the gap in r²SCAN with a U missed measured ones by 0.5 eV on average, and was about as often too wide as too narrow.", "With spin–orbit coupling a gap in r²SCAN+U is usually too narrow, so it needn't be nearer the real one than the gap without.", "r²SCAN+U can choose the wrong magnetic order, or give one to a crystal that really has none."], "structure": {"cell": {"a": 5.522, "c": 13.591}, "sites": [["Bi", "6a", 0, 0, 0], ["Cr", "6a", 0, 0, 0.222], ["O", "18b", 0.1093, 0.3501, 0.295]], "relaxed_in": "r²SCAN+U (U = 1 eV on Cr)", "starting_structure": "a calculated one from the Alexandria database"}, "values": {"electron_mass_mₑ": 0.56, "electron_masses_by_direction_mₑ": {"in the ab plane": 0.59, "along c": 0.5}, "electron_density_of_states_mass_mₑ": 1.2, "effective_density_of_conduction_states_at_300_K_per_cm3": 3.2e+19, "conduction_bottom_at": "zone-boundary point k = (0, 0.5, 1)", "distance_to_the_next_conduction_band_of_its_spin_eV": 0.17, "hole_mass_mₑ": 2.3, "hole_masses_by_direction_mₑ": {"in the ab plane": 2.0, "along c": 3.5}, "hole_density_of_states_mass_mₑ": 7.6, "effective_density_of_valence_states_at_300_K_per_cm3": 5.3e+20, "valence_top_at": "zone-boundary point k = (0, 0, 1.5)", "distance_to_the_next_valence_band_of_its_spin_eV": 0.11}, "ground_state": {"method": "r²SCAN+U", "program": "our DFT code", "energy_above_hull_meV_per_atom": 18, "magnetic_order": "antiferromagnetic"}, "repeats": [{"of": "a calculation of effective masses", "report": ["Carrier masses, on the structure that our DFT code relaxed, by BoltzTraP2 on VASP's bands in r²SCAN+U without spin–orbit coupling, whose gap is 2.60 eV. They are averaged over the carriers in all of a band edge's valleys at 300 K, with one relaxation time. Below, k is in the reciprocal axes of the conventional cell.", "Electrons, whose edge lies at the zone-boundary point k = (0, 0.5, 1): 0.57 mₑ in the ab plane and 0.48 along c, with a harmonic mean of 0.54. Their density-of-states mass, with all bands and valleys, is 1.14 mₑ. At the edge's own wavevector, the next band of its spin lies 0.37 eV higher. Among the states within 0.1 eV of the edge, that vertical distance falls to about 0.28 eV.", "Holes, whose edge lies at the zone-boundary point k = (0, 0, 1.5): 2.04 mₑ in the ab plane and 3.77 along c, with a harmonic mean of 2.41. Their density-of-states mass, with all bands and valleys, is 8.58 mₑ. At the edge's own wavevector, the next band of its spin lies 0.61 eV lower. Among the states within 0.1 eV of the edge, that vertical distance falls to about 0.10 eV.", "Each run chooses its own uniform k-mesh, which here has 432 points, so part of any difference from another run may be the mesh's.", "These masses can depend strongly on the U, and with the same U two codes differed by a quarter in one of our tests. Real carriers in such a crystal may hop as small polarons, which are left out."], "run_times": {"this_calculation": ["Our DFT code, r²SCAN+U single point (10 atoms, 4×4×4 k-mesh, spin-polarised): 8 s on 4 vCPUs (AMD EPYC).", "BoltzTraP2, band interpolation and Boltzmann transport (10 atoms, 10 bands, 601 irreducible k-points): 11 s on 4 vCPUs (AMD EPYC)."]}}], "run_times": {"this_property": ["Our DFT code, r²SCAN+U single point with band energies, 5 runs (10 atoms, 7×7×7 k-mesh, spin-polarised): from 13 s (bands at 74 k-points) to 39 s (bands at 320 k-points) on 16 vCPUs (AMD EPYC), summing to 2.1 min.", "BoltzTraP2, band interpolation and Boltzmann transport (10 atoms, 10 bands, 592 irreducible k-points): 9 s on 4 vCPUs (AMD EPYC).", "Together these used 34 vCPU-minutes."]}}